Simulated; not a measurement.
{"material": "amorphous SiO₂/largely crystalline HfO₂ with an oxide layer of 50% Be and 50% Sn", "family": "dipole layers between amorphous silica and largely crystalline hafnia", "design": {"dopant": "Sn", "codopant": "Be", "share": 50}, "added_cations_1e14_per_cm2": {"Be": 3.63, "Sn": 3.63}, "method": "Learned potentials made this structure. NEP89 quenched the two films, and PET-MAD relaxed them, and then, with every mass set to 25 u, melted the middle of the stack at 5000 K, held it at 3200 K for 4.5 ps, cooled it to 1400 K in 9 ps and then to 100 K, and relaxed it. r²SCAN at 500 eV (PAW, Γ point, dipole correction) then relaxed it for up to 12 steps, towards 0.12 eV/Å. Atoms tagged 0 stayed where the potentials put them, and those tagged 2 moved as one body. The undoped stacks' and crystalline oxides' values were calculated beforehand in the DFT code, with the same PAW files. A threshold shift is the vacuum step of a blank, which is the same stack with a layer of HfO₂, less this stack's.", "check_against_measurements": "This method missed its check: for six elements, differences between mean shifts were 0.32 V off, where 0.25 was allowed and predicting no change gives 0.44. That supports a large change's direction, and not its size. The other quantities are unchecked. No measured shift was compared for Be. No measured shift was compared for Sn.", "limits": "There is no silicon channel, gate metal or fixed charge, and the layer was put at the interface by hand. The potentials have no explicit long-range electrostatics. PET-MAD's energies favour large dipoles more than r²SCAN's do, so it probably exaggerates differences between layers. The slab's free faces can set its gap. The melt's height is fixed by an assumed volume for each oxide, which the added thickness mostly repeats.", "note": "This is one small glass. Its step scatters from glass to glass by 0.6 to 1.2 V, depending on the layer, so only the mean of many is a prediction. A state's shares are as the DFT code divides it among the atoms, and another division would give other shares.", "zero_of_the_shifts": "The blank only adds HfO₂ to HfO₂, which should shift nothing, yet its vacuum step lies 0.26 ± 0.05 V from that of the stack with no layer, for an unknown cause. So the zero of these shifts is unsure by about that much, and those from the blank were mostly more negative than the measured ones.", "threshold_shift_of_all_cells_V": {"mean": -0.002, "standard_error": 0.074, "cells": 120, "mean_from_the_stack_with_no_layer": 0.257}, "r2SCAN": {"vacuum_step_hafnia_less_silica_eV": -0.781, "slab_gap_eV": 2.814, "highest_filled_state_shares": {"O": 0.96, "Si": 0.0, "Hf": 0.04, "Sn": 0.0, "Be": 0.0}, "lowest_empty_state_shares": {"O": 0.58, "Si": 0.02, "Hf": 0.05, "Sn": 0.33, "Be": 0.02}, "threshold_shift_V": 0.047, "largest_force_left_eV_per_angstrom": 0.097, "dopants": {"Be": {"effective_coordination_number": 3.2, "oxygen_bond_angstrom": 1.568, "share_of_its_oxygens_on_Si": 0.31, "share_of_its_oxygens_on_Hf": 0.77}, "Sn": {"effective_coordination_number": 4.54, "oxygen_bond_angstrom": 1.997, "share_of_its_oxygens_on_Si": 0.5, "share_of_its_oxygens_on_Hf": 0.5}}, "Si_O_Si_bridges": 38, "oxygens_on_one_Si": 20, "O_O_bonds": 0}, "structure_from_the_learned_potentials": {"cell_angstrom": [10.5, 10.5, 29.0], "elements": "O O Si O O O O O O O Si O O O Si Si O O Si Si O O Si Si O O Si O Si Si O Si Si Si Si Si O Si Si O Si O Si O O O O O Si O O O O O O Si O O O O O O O Si O O Si O O O O O O Hf Hf Hf O O O Hf O O O O O Hf O O O Hf Hf Hf O O O Hf O O O O O Hf O O O O O O O Hf O O O O Hf O Hf O O Hf Hf O O O Hf O O O O O Hf O Hf Hf Hf Hf O Hf O O O Hf O Hf O O O O Sn O O Be O O Be O O Sn O Be Be Sn O Sn", "tags": "10100010110100101111011010000011100011111111101011110000100000100001011122112221211122111112122221211212212122121111121221112222222111121112222111111111111111111111", "positions_angstrom": [[8.63, 8.838, 10.312], [10.096, 2.97, 6.362], [0.948, 9.802, 11.698], [10.276, 7.886, 8.485], [8.275, 9.634, 7.842], [0.673, 5.413, 7.603], [0.266, 4.618, 11.067], [6.567, 9.819, 5.697], [1.42, 6.508, 10.025], [1.236, 0.784, 12.46], [7.968, 6.648, 6.711], [4.683, 3.814, 13.594], [10.433, 0.871, 7.906], [6.603, 4.826, 8.703], [6.804, 8.56, 16.769], [10.237, 1.318, 6.352], [0.818, 0.676, 17.765], [7.744, 0.642, 11.497], [7.311, 1.316, 12.93], [1.716, 5.258, 10.982], [8.426, 7.992, 5.855], [3.459, 1.874, 11.39], [6.047, 4.162, 12.796], [3.906, 7.888, 8.261], [4.808, 7.93, 12.427], [9.047, 0.356, 5.727], [1.273, 0.52, 8.737], [5.052, 3.951, 6.881], [8.095, 9.594, 6.229], [8.754, 8.41, 8.793], [6.994, 2.886, 12.8], [5.287, 8.006, 10.847], [3.124, 2.646, 9.987], [2.573, 0.771, 6.197], [4.541, 2.48, 7.332], [5.128, 10.182, 6.362], [2.23, 8.886, 12.024], [10.259, 0.915, 16.511], [7.592, 9.575, 11.288], [7.607, 8.758, 12.745], [6.734, 5.255, 10.253], [5.95, 0.567, 13.404], [2.587, 1.721, 12.749], [2.781, 4.202, 10.322], [1.762, 3.116, 13.083], [2.347, 10.496, 7.633], [5.696, 4.487, 11.25], [4.578, 6.407, 8.112], [9.513, 3.825, 10.432], [9.525, 2.546, 11.403], [6.314, 6.809, 10.502], [8.237, 4.846, 10.69], [7.896, 7.128, 8.28], [5.435, 1.147, 7.044], [3.135, 2.264, 6.536], [9.962, 4.317, 7.324], [10.151, 9.204, 12.419], [4.354, 2.448, 8.938], [2.32, 7.533, 8.022], [6.473, 6.124, 6.354], [8.878, 5.3, 6.601], [1.109, 0.936, 5.516], [4.062, 8.215, 9.834], [0.96, 6.769, 8.497], [9.624, 3.639, 8.771], [4.681, 8.892, 7.247], [5.628, 5.337, 7.504], [1.822, 1.94, 9.333], [3.78, 10.468, 5.438], [0.338, 1.654, 15.226], [3.435, 1.407, 14.051], [0.955, 10.099, 10.065], [5.782, 5.658, 21.552], [7.037, 2.156, 23.133], [6.174, 5.423, 19.482], [3.123, 0.868, 18.532], [8.506, 5.66, 21.738], [5.783, 2.157, 21.551], [5.745, 0.407, 23.508], [2.966, 4.496, 14.136], [5.744, 7.413, 23.507], [3.496, 0.34, 16.594], [4.458, 2.391, 17.928], [1.502, 8.083, 15.117], [0.49, 3.909, 23.499], [9.622, 7.409, 22.026], [1.798, 0.377, 19.986], [9.646, 9.922, 16.257], [6.805, 9.435, 18.139], [4.341, 1.945, 15.773], [0.314, 2.039, 19.412], [7.04, 9.155, 23.133], [9.682, 0.339, 19.872], [3.258, 2.159, 21.747], [5.786, 9.154, 21.55], [9.62, 3.908, 22.025], [0.491, 0.408, 23.5], [3.536, 9.202, 18.498], [8.507, 9.158, 21.739], [4.514, 4.001, 19.862], [1.783, 5.343, 18.969], [4.37, 7.411, 22.037], [9.794, 4.16, 14.006], [8.187, 7.407, 23.556], [2.932, 3.909, 23.559], [9.274, 2.006, 17.408], [5.744, 3.911, 23.508], [10.065, 6.243, 17.281], [8.185, 3.909, 23.552], [1.782, 9.157, 23.133], [10.08, 7.601, 19.894], [0.49, 7.408, 23.5], [5.108, 7.214, 19.824], [3.192, 6.53, 17.14], [5.328, 9.149, 19.403], [7.988, 4.857, 16.356], [3.038, 8.454, 16.631], [0.533, 5.653, 21.543], [7.997, 5.842, 18.872], [1.784, 5.656, 23.132], [7.039, 5.659, 23.133], [1.132, 8.528, 17.641], [6.304, 2.256, 15.89], [9.888, 3.818, 19.816], [9.621, 0.409, 22.027], [3.255, 9.161, 21.747], [2.931, 0.409, 23.562], [3.256, 5.66, 21.746], [0.53, 2.156, 21.545], [8.187, 0.407, 23.554], [4.371, 0.409, 22.038], [9.347, 7.276, 14.308], [10.196, 2.343, 13.366], [0.527, 9.423, 19.426], [10.428, 5.727, 19.25], [4.372, 3.911, 22.036], [6.795, 3.3, 18.945], [3.245, 4.384, 18.099], [2.066, 2.732, 18.702], [0.532, 9.154, 21.545], [8.503, 2.158, 21.739], [1.784, 2.158, 23.131], [2.93, 7.409, 23.56], [10.261, 8.021, 16.194], [3.166, 3.679, 16.011], [6.106, 9.384, 10.703], [4.653, 0.53, 19.878], [3.564, 6.267, 14.557], [7.564, 3.029, 17.145], [6.829, 9.398, 15.41], [3.938, 8.921, 14.687], [9.114, 8.413, 13.193], [6.809, 5.425, 13.509], [5.336, 7.815, 16.826], [5.334, 2.758, 19.216], [8.053, 7.521, 16.702], [5.233, 5.206, 17.712], [5.729, 9.17, 13.82], [8.613, 1.24, 13.863], [4.704, 6.456, 17.054], [8.425, 6.125, 17.395], [8.491, 5.471, 14.497], [2.25, 5.798, 12.444], [2.793, 7.705, 13.456]]}, "structure_after_r2SCAN": {"cell_angstrom": [10.5, 10.5, 29.0], "elements": "O O Si O O O O O O O Si O O O Si Si O O Si Si O O Si Si O O Si O Si Si O Si Si Si Si Si O Si Si O Si O Si O O O O O Si O O O O O O Si O O O O O O O Si O O Si O O O O O O Hf Hf Hf O O O Hf O O O O O Hf O O O Hf Hf Hf O O O Hf O O O O O Hf O O O O O O O Hf O O O O Hf O Hf O O Hf Hf O O O Hf O O O O O Hf O Hf Hf Hf Hf O Hf O O O Hf O Hf O O O O Sn O O Be O O Be O O Sn O Be Be Sn O Sn", "tags": "10100010110100101111011010000011100011111111101011110000100000100001011122112221211122111112122221211212212122121111121221112222222111121112222111111111111111111111", "positions_angstrom": [[8.676, 8.843, 10.306], [10.096, 2.97, 6.362], [1.014, 9.775, 11.652], [10.276, 7.886, 8.485], [8.275, 9.634, 7.842], [0.673, 5.413, 7.603], [0.241, 4.62, 11.077], [6.567, 9.819, 5.697], [1.411, 6.496, 10.021], [1.29, 0.773, 12.368], [7.968, 6.648, 6.711], [4.743, 3.675, 13.578], [10.433, 0.871, 7.906], [6.603, 4.826, 8.703], [7.005, 8.506, 16.653], [10.237, 1.318, 6.352], [1.0, 0.588, 17.561], [7.771, 0.651, 11.473], [7.364, 1.333, 12.905], [1.698, 5.239, 10.971], [8.426, 7.992, 5.855], [3.52, 1.839, 11.331], [6.068, 4.134, 12.765], [3.906, 7.888, 8.261], [4.889, 7.965, 12.357], [9.047, 0.356, 5.727], [1.273, 0.52, 8.737], [5.052, 3.951, 6.881], [8.095, 9.594, 6.229], [8.754, 8.41, 8.793], [7.057, 2.892, 12.698], [5.348, 8.027, 10.786], [3.121, 2.636, 9.97], [2.573, 0.771, 6.197], [4.541, 2.48, 7.332], [5.128, 10.182, 6.362], [2.316, 8.89, 11.968], [10.415, 0.818, 16.336], [7.623, 9.593, 11.246], [7.646, 8.754, 12.682], [6.737, 5.252, 10.25], [6.002, 0.589, 13.406], [2.653, 1.68, 12.687], [2.761, 4.187, 10.309], [1.868, 3.096, 13.003], [2.347, 10.496, 7.633], [5.669, 4.514, 11.24], [4.578, 6.407, 8.112], [9.51, 3.808, 10.418], [9.566, 2.493, 11.326], [6.366, 6.819, 10.469], [8.229, 4.817, 10.697], [7.896, 7.128, 8.28], [5.435, 1.147, 7.044], [3.135, 2.264, 6.536], [9.962, 4.317, 7.324], [10.218, 9.195, 12.378], [4.354, 2.448, 8.938], [2.32, 7.533, 8.022], [6.473, 6.124, 6.354], [8.878, 5.3, 6.601], [1.109, 0.936, 5.516], [4.085, 8.218, 9.824], [0.96, 6.769, 8.497], [9.624, 3.639, 8.771], [4.681, 8.892, 7.247], [5.628, 5.337, 7.504], [1.81, 1.939, 9.332], [3.78, 10.468, 5.438], [0.495, 1.564, 15.054], [3.481, 1.278, 13.962], [0.981, 10.059, 10.025], [5.989, 5.575, 21.333], [7.244, 2.073, 22.914], [6.371, 5.358, 19.278], [3.335, 0.811, 18.348], [8.712, 5.577, 21.519], [5.99, 2.074, 21.332], [5.952, 0.324, 23.289], [3.045, 4.483, 14.076], [5.95, 7.33, 23.288], [3.747, 0.29, 16.433], [4.674, 2.336, 17.723], [1.63, 7.911, 14.937], [0.697, 3.826, 23.281], [9.828, 7.326, 21.807], [1.988, 0.316, 19.785], [9.805, 9.831, 16.063], [7.064, 9.36, 18.032], [4.522, 1.91, 15.577], [0.514, 1.959, 19.206], [7.246, 9.072, 22.914], [9.881, 0.256, 19.658], [3.464, 2.076, 21.528], [5.992, 9.071, 21.331], [9.827, 3.826, 21.806], [0.698, 0.325, 23.281], [3.668, 9.125, 18.345], [8.714, 9.075, 21.52], [4.718, 3.93, 19.653], [1.951, 5.277, 18.737], [4.576, 7.328, 21.819], [9.906, 4.115, 13.897], [8.394, 7.324, 23.337], [3.139, 3.826, 23.341], [9.438, 1.913, 17.218], [5.951, 3.828, 23.289], [10.234, 6.14, 17.064], [8.391, 3.826, 23.333], [1.989, 9.074, 22.914], [10.268, 7.527, 19.678], [0.697, 7.326, 23.281], [5.269, 7.128, 19.617], [3.375, 6.461, 16.92], [5.508, 9.054, 19.198], [8.153, 4.788, 16.193], [3.161, 8.386, 16.507], [0.74, 5.57, 21.325], [8.194, 5.779, 18.682], [1.99, 5.573, 22.913], [7.246, 5.576, 22.914], [1.274, 8.437, 17.432], [6.489, 2.266, 15.666], [10.09, 3.737, 19.596], [9.827, 0.326, 21.808], [3.462, 9.078, 21.528], [3.138, 0.326, 23.343], [3.462, 5.577, 21.527], [0.737, 2.074, 21.326], [8.393, 0.324, 23.336], [4.578, 0.326, 21.82], [9.432, 7.201, 14.114], [10.29, 2.292, 13.262], [0.729, 9.353, 19.228], [10.597, 5.651, 19.046], [4.578, 3.828, 21.817], [6.998, 3.238, 18.738], [3.43, 4.318, 17.916], [2.27, 2.654, 18.507], [0.739, 9.071, 21.326], [8.71, 2.075, 21.52], [1.991, 2.075, 22.913], [3.136, 7.326, 23.342], [10.402, 7.92, 16.001], [3.279, 3.616, 15.888], [6.158, 9.405, 10.609], [4.866, 0.442, 19.662], [3.841, 6.201, 14.319], [7.755, 2.955, 16.947], [6.979, 9.381, 15.318], [4.034, 8.862, 14.603], [9.164, 8.376, 13.085], [6.834, 5.394, 13.473], [5.527, 7.788, 16.756], [5.542, 2.716, 18.988], [8.222, 7.443, 16.523], [5.42, 5.154, 17.509], [5.817, 9.171, 13.781], [8.675, 1.269, 13.819], [4.889, 6.413, 16.884], [8.607, 6.04, 17.203], [8.582, 5.416, 14.332], [2.243, 5.792, 12.417], [2.922, 7.649, 13.333]]}, "run_times": ["melt and quench of 2 cells with the learned potential PET-MAD, 64 runs (164 atoms): 2,167 to 7,486 s each on 4 vCPUs (AMD EPYC, Intel Xeon).", "r²SCAN relaxation, 128 runs (164 atoms): 135 to 988 s each on 16 vCPUs (AMD EPYC, Intel Xeon).", "HSE06 single point, 4 runs (164 atoms): 730 to 1,393 s each on 16 vCPUs (AMD EPYC, Intel Xeon)."]}